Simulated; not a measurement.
{"material": "amorphous Si₈₂H₁₈ at 2.341 g/cm³", "nominal_atomic_percent": {"H": 18.0, "Si": 82.0}, "how_its_cells_were_made": "Learned potentials (NEPs) cooled 6 melts of about 111 atoms (starting temperature 1900 to 2100 K) at 4.2 to 290 K/ps, at the stated density. Of several coolings of each, the amorphous one of lowest energy was annealed by the learned potential PET-MAD. The amorphous ones were 6 from NEP89. VASP, in r²SCAN+rVV10 without spin, then relaxed each glass's atoms at 0 K. Springs hindered gas molecules from forming while it was hot. The density is an input. So fast a quench leaves far more dangling bonds than a real film has, and the composition may really crystallise or unmix.", "cell": "Number 2 of 6. One cell's values scatter about the glass's.", "atoms_in_the_cell": {"H": 20, "Si": 92}, "structure": {"method": "A learned potential's quench, last relaxed in r²SCAN+rVV10 by our DFT code.", "cubic_cell_side_angstrom": 12.27, "positions_angstrom": {"H": [[3.43, 0.93, 1.2], [5.06, 12.22, 0.57], [6.98, 1.41, 5.42], [5.21, 12.1, 5.46], [0.56, 10.36, 10.16], [9.46, 8.12, 10.99], [0.69, 7.66, 4.3], [11.28, 4.32, 6.87], [9.61, 0.75, 1.47], [3.37, 10.25, 2.16], [10.19, 4.88, 4.28], [4.49, 6.06, 11.9], [4.96, 7.89, 1.24], [0.09, 5.77, 6.87], [11.06, 6.75, 5.56], [6.11, 6.88, 12.06], [4.54, 10.23, 0.86], [0.07, 5.44, 3.72], [6.9, 0.08, 3.7], [6.15, 9.43, 2.62]], "Si": [[8.57, 3.32, 0.42], [11.09, 5.52, 12.11], [2.13, 8.45, 12.01], [9.9, 0.2, 10.65], [2.88, 7.51, 10.08], [4.24, 4.66, 0.07], [4.31, 3.53, 5.49], [5.03, 10.19, 10.23], [2.72, 0.09, 11.28], [7.22, 5.4, 5.34], [11.67, 1.7, 10.4], [8.07, 7.27, 6.28], [5.95, 7.97, 2.36], [11.46, 7.48, 8.63], [6.83, 9.19, 6.79], [11.64, 5.47, 9.84], [5.04, 5.7, 5.8], [1.57, 5.83, 6.71], [11.81, 0.66, 3.47], [10.21, 9.97, 5.63], [11.79, 7.45, 1.56], [11.38, 1.97, 5.33], [6.9, 2.79, 7.87], [3.41, 9.06, 5.01], [7.91, 6.74, 1.83], [11.97, 10.92, 0.78], [7.79, 0.34, 6.09], [4.67, 2.24, 7.39], [4.81, 2.53, 3.44], [2.05, 3.85, 5.64], [0.31, 9.53, 2.61], [10.67, 8.72, 10.35], [1.0, 2.16, 6.73], [6.92, 2.08, 11.6], [7.84, 10.72, 0.78], [2.63, 5.68, 8.74], [7.1, 12.23, 8.3], [7.14, 4.95, 3.04], [7.95, 10.47, 5.14], [0.64, 0.51, 12.16], [6.7, 7.47, 10.85], [6.7, 1.32, 2.89], [10.86, 11.33, 7.34], [7.15, 9.71, 11.03], [8.42, 3.76, 6.45], [10.03, 7.73, 5.12], [1.33, 2.17, 9.08], [9.87, 1.03, 6.77], [5.1, 3.25, 10.76], [9.83, 11.83, 0.59], [2.98, 1.62, 2.46], [8.09, 1.52, 9.69], [2.65, 9.17, 8.51], [5.01, 7.96, 9.4], [8.08, 5.88, 9.99], [12.13, 8.91, 12.03], [10.01, 10.61, 9.3], [8.37, 2.96, 2.75], [1.33, 4.64, 3.64], [1.46, 3.23, 1.84], [4.87, 12.07, 8.89], [1.56, 7.79, 5.51], [1.78, 6.69, 1.2], [4.45, 9.72, 6.99], [10.82, 3.14, 12.11], [6.47, 0.34, 0.8], [2.08, 0.24, 6.01], [3.58, 10.31, 12.01], [10.06, 2.32, 8.72], [3.13, 5.95, 2.95], [10.25, 4.5, 7.93], [4.28, 12.23, 6.62], [4.83, 5.99, 8.08], [1.91, 4.62, 0.04], [0.83, 11.18, 7.41], [1.73, 11.08, 9.54], [10.9, 10.81, 3.58], [1.37, 4.28, 10.03], [9.72, 7.81, 2.79], [9.32, 6.6, 8.12], [8.75, 5.58, 12.19], [4.56, 7.29, 4.15], [3.67, 1.71, 9.65], [4.93, 4.53, 2.28], [1.79, 0.13, 3.74], [9.79, 3.46, 4.56], [11.94, 1.9, 1.49], [7.83, 10.09, 8.79], [8.77, 10.04, 2.88], [6.29, 4.57, 9.22], [2.4, 10.24, 3.28], [0.65, 8.83, 7.31]]}}, "density": {"method": "It's an input.", "g_per_cm3": 2.34}, "pressure": {"method": "The static pressure at that density, in r²SCAN+rVV10 by our DFT code.", "known_error": "It was within 1.5 GPa of VASP's in 19 films. It depends on the quench, and isn't a prediction of a deposited film's stress.", "gpa": 5.4}, "thermal_conductivity": {"method": "Calculated by the harmonic theory of Allen and Feldman, in r²SCAN+rVV10 without spin, by our plane-wave PAW DFT code. That relaxed the cell's atoms again at its volume, to 0.003 eV/Å, and found its force constants by perturbation theory, at 500 eV and the k-point (¼, ¼, ¼). They were interpolated to 4×4×4 wavevectors. The long-ranged forces of the Born charges are left out in this cell, where the filled and empty levels at that k-point, which may be a defect's, lie within 0.5 eV, and the levels there are smeared by 0.05 eV. A mode's diffusivity sums its couplings to the others by the heat flux, and we gave that sum's delta function a Gaussian's standard deviation of 1.2 meV, which is four spacings of the lower half of the modes. The modes have Bose–Einstein statistics, and the structure is frozen at every temperature. Anharmonicity, the long free paths of sound waves, any electrons' heat and a film's interfaces are left out.", "known_error": "It failed its check, and can read far too low. For 17 films of silicon nitride, silicon and carbon at room temperature, it gave a median 0.7 of the measured value, and 0.4 to 1.0 for eight in ten. It told them apart no better than one constant does. Hydrogenated silicon came out at a third of the measured value, and a bulk diamond-like carbon at under a tenth. Three carbon films read 0.8 to 1.5 at room temperature, and 0.4 to 0.9 at 100 K.", "cautions": ["Some of these results are doubtful; see the notes after them."], "at_300_k_w_per_m_k": 0.622, "along_x_y_and_z_at_300_k_w_per_m_k": [0.594, 0.568, 0.706], "by_temperature_w_per_m_k": {"100 K": 0.377, "150 K": 0.487, "200 K": 0.554, "250 K": 0.595, "300 K": 0.622, "400 K": 0.653, "500 K": 0.669, "600 K": 0.678}, "notes_on_the_results": {"cautions": ["In this cell, halving or doubling the Gaussian changes the value at 100 K by 10%."]}}, "run_times": ["r²SCAN+rVV10 relaxation, perturbation theory and Allen–Feldman sums in our DFT code (112 atoms): 1,720 s on 16 vCPUs (AMD EPYC)."]}